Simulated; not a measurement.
{"formula": "TiSi2", "space_group": "Fddd", "property": "dilute substitutional solute", "of": {"solute": "Zn"}, "method": {"name": "r²SCAN supercell, relaxed in a fixed cell and corrected for its strain", "program": "dft", "known_error": "In pure non-magnetic metals, plain r²SCAN missed 22 measured heats of solution by 0.13 eV on average and up to 0.5, 32 changes of volume by 0.6 Å³ and up to 3.8, with transition metals' the worst, and 18 bindings with a vacancy by 0.07 eV and up to 0.2, and all three heats at saturation were 0.3 to 0.7 eV too high; no compound was checked."}, "notes": ["One atom of Zn took the place of one of Si or Ti in a supercell of 48 atoms that repeats every 9.5 Å, and the atoms were relaxed in the fixed cell. Each of two unlike sites was calculated.", "No site between the atoms was calculated. Each relaxation kept its starting symmetry, so a lower form with less would have been missed. Zero-point motion and the entropy of vibrations are left out.", "The remaining notes are on the crystal's structure and ground state.", "A real form can lie above another if it is made at high pressure or temperature. DFT can also misrank two forms, as r²SCAN puts rutile above anatase, and hcp Co above bcc."], "structure": {"origin_choice": 2, "cell": {"a": 4.777, "b": 8.229, "c": 8.523}, "sites": [["Ti", "8a", 0.125, 0.125, 0.125], ["Si", "16f", 0.125, 0.4624, 0.125]], "relaxed_in": "r²SCAN", "starting_structure": "a measured one from the Crystallography Open Database"}, "values": {"replaces": "Si", "heat_of_solution_from_its_element_eV": 1.1, "chemical_potential_of_the_replaced_atom_for_that_heat_from_its_element_eV": 0.0, "heat_of_solution_at_saturation_eV": 1.1, "change_of_volume_Å3_per_solute_atom": 3.7}, "ground_state": {"method": "r²SCAN", "program": "dft", "energy_above_hull_meV_per_atom": 23, "magnetic_order": "none"}, "notes_on_the_results": {"notes": ["Its heat of solution on Si is 1.10 eV, counted from hcp Zn (space group P6_3/mmc). That is for the growth of the host that favours the solute most, with a chemical potential, counted from the element at 0 K, of 0.00 eV for Si, in equilibrium with solid TiSi from the Materials Project. It would be 2.01 eV on Ti, in the growth that favours each. None of the compounds of Zn that were calculated would form first in that growth, so the heat at saturation is the same. The higher that is, the less dissolves.", "Relaxing moves the nearest atoms: 5 Si by 0.03 Å inwards on average; 5 Ti by 0.05 Å outwards on average. By the cell's stress and the host's bulk modulus, each atom of Zn would swell the crystal by 3.7 Å³, or 27% of a mean atom's volume. No moment was put on the solute.", "The remaining notes are on the crystal's structure and ground state.", "The crystal lies 23 meV per atom above another structure of this formula, one from the Materials Project in space group Cmcm."]}, "run_times": {"this_property": ["Choice of a supercell: 3 s on 16 vCPUs (Intel Xeon).", "r²SCAN single point, 3 runs (6 atoms, 12×12×12 k-mesh): 8 to 13 s each on 4 vCPUs, summing to 33 s.", "r²SCAN single point, 4 runs (48 atoms): from 26 s (3×3×3 k-mesh, spin-polarised) to 96 s (6×6×6 k-mesh) on 16 vCPUs, summing to 4.0 min.", "r²SCAN relaxation in a fixed cell, 4 runs (48 atoms, 3×3×3 k-mesh): from 20 s (6 steps) to 23 s (4 steps) on 16 vCPUs, summing to 87 s.", "Together these used 89 vCPU-minutes.", "Its runs, timed or not, include those on the perfect crystal, but not any shared ones behind its elements' energies and its competing phases."]}}